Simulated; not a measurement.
{"formula": "Mg2TaAl5", "space_group": "I4/mmm", "property": "optical response and colour of a metal", "method": {"name": "r²SCAN", "program": "dft", "known_error": "In our tests on 21 metals, its reflectance near 633 nm missed the measured one by 4 percentage points in the median, but by 19 to 28 in copper, TiN and AuAl₂, and in an earlier test by 38 in VN."}, "notes": ["The spectrum is that of independent particles, without local fields or spin–orbit coupling. The free electrons' damping isn't calculated, but taken as 0.1 eV. The transitions between bands are smeared by 0.1 eV, and their lifetimes, which would smooth peaks and dips, are left out.", "A reflectance is a flat surface's at normal incidence, and the colour is that of its mirror reflection in daylight. They and ε are means over polarisations. The film is free-standing and has that mean ε, and the sunlight is AM1.5G. The sphere is far smaller than the wavelength, and a value for a range is a mean over photon energy.", "The lowest plasmon is taken as the first energy at which ε₁ rises through zero with an ε₂ under 2, or under 5 if that zero is sharp. The strongest peak of energy loss can lie far higher. Over 8 eV ε₁ often grazes zero, so the plasmon can be many eV wide, and another zero could have counted. Its energy hasn't been tested against measurement."], "values": {"unscreened_plasma_energy_of_free_electrons_eV": 4.74, "least_unscreened_plasma_energy_over_polarisations_eV": 3.54, "polarisation_of_plasmon_and_onset": "across c", "lowest_plasmon_eV": 15.79, "interband_onset_eV": null, "reflectance_percent": {"450 nm": 61, "550 nm": 62, "633 nm": 64, "650 nm": 64}, "permittivity_at_633_nm": {"ε1": -2.6, "ε2": 36}, "interband_ε2": {"0.5 eV": 40, "0.75 eV": 42, "1 eV": 32, "1.25 eV": 34, "1.5 eV": 42, "2 eV": 34, "3 eV": 25, "5 eV": 6.6}, "plasmonic_quality_−ε1/ε2_at_633_nm": 0.07, "colour_CIELAB": {"L*": 83, "a*": 1, "b*": 0, "C*": 1}, "sunlight_absorbed_by_an_opaque_piece_percent": 37, "daylight_through_a_10_nm_film_percent": 13, "width_of_hyperbolic_range_eV": 0.0, "absorption_of_a_small_sphere_in_water_um2_per_um3": {"400 to 700 nm": 8.9, "700 to 1350 nm": 3.4}, "mean_interband_ε2_from_800_to_2500_nm": 38}, "structure": {"cell": {"a": 3.938, "c": 17.537}, "sites": [["Mg", "4e", 0, 0, 0.2533], ["Ta", "2a", 0, 0, 0], ["Al", "2b", 0, 0, 0.5], ["Al", "8g", 0, 0.5, 0.1189]], "relaxed_in": "r²SCAN", "starting_structure": "a calculated one from the Alexandria database"}, "ground_state": {"method": "r²SCAN", "program": "dft", "energy_above_hull_meV_per_atom": 96, "magnetic_order": "none"}, "notes_on_the_results": {"notes": ["The free electrons' plasma energy is 4.74 eV (5.2 across c and 3.5 along c). The plasmon is given for light polarised across c, where the crystal conducts best. That polarisation's ε₁ first rises through zero at 0.99 eV, but with an ε₂ of 27 that is too damped to count as a plasmon. The lowest zero that is sharp, or has little loss, is the plasmon at 15.79 eV.", "Up to 8 eV, the mean ε₂ of the transitions between bands has a local peak of 43 at 1.6 eV. For light polarised across c, the ε₂ of the transitions between bands is already over 1 at 0.3 eV, the lowest energy that is looked at, so no onset is given. A clear window, in which it stays under 1 just above the plasmon, is looked for only where the plasmon lies under 5 eV.", "At 633 nm, depending on the polarisation, it reflects 65% across c and 61% along c, a contrast of 3 points by the unrounded values.", "The absorption of a small sphere of it in water has no strong, clear peak between 0.5 and 5 eV, but rises to 49 μm² per μm³ by 5 eV. The sphere's plasmon needs ε₁ near −3.5 and a small ε₂.", "From 0.47 eV to 0.99 eV, ε₁ is negative for one polarisation and positive for another, and that is the widest of several such stretches. But to count as hyperbolic it has to be larger in size than ε₂ in both, and no such range is 0.05 eV wide. Within that stretch it comes nearest at 0.88 eV, where ε is −11 + 30i across c and 15 + 42i along c."]}, "run_times": {"this_property": ["r²SCAN single point with independent-particle optics (8 atoms, 512 k-points, 73 bands, k·p interpolation between the k-points): 70 s on 4 vCPUs (Intel Xeon)."]}}